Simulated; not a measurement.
{"material": "amorphous SiO₂/largely crystalline HfO₂ with an oxide layer of 75% Ga and 25% Ba", "family": "dipole layers between amorphous silica and largely crystalline hafnia", "design": {"dopant": "Ga", "codopant": "Ba", "share": 25}, "added_cations_1e14_per_cm2": {"Ba": 1.81, "Ga": 5.44}, "method": "Learned potentials made this structure. NEP89 quenched the two films, and PET-MAD relaxed them, and then, with every mass set to 25 u, melted the middle of the stack at 5000 K, held it at 3200 K for 4.5 ps, cooled it to 1400 K in 9 ps and then to 100 K, and relaxed it. r²SCAN at 500 eV (PAW, Γ point, dipole correction) then relaxed it for up to 12 steps, towards 0.12 eV/Å. Atoms tagged 0 stayed where the potentials put them, and those tagged 2 moved as one body. The undoped stacks' and crystalline oxides' values were calculated beforehand in the DFT code, with the same PAW files. A threshold shift is the vacuum step of a blank, which is the same stack with a layer of HfO₂, less this stack's.", "check_against_measurements": "This method missed its check: for six elements, differences between mean shifts were 0.32 V off, where 0.25 was allowed and predicting no change gives 0.44. That supports a large change's direction, and not its size. The other quantities are unchecked. No measured shift was compared for Ba. No measured shift was compared for Ga.", "limits": "There is no silicon channel, gate metal or fixed charge, and the layer was put at the interface by hand. The potentials have no explicit long-range electrostatics. PET-MAD's energies favour large dipoles more than r²SCAN's do, so it probably exaggerates differences between layers. The slab's free faces can set its gap. The melt's height is fixed by an assumed volume for each oxide, which the added thickness mostly repeats.", "note": "This is one small glass. Its step scatters from glass to glass by 0.6 to 1.2 V, depending on the layer, so only the mean of many is a prediction. A state's shares are as the DFT code divides it among the atoms, and another division would give other shares.", "zero_of_the_shifts": "The blank only adds HfO₂ to HfO₂, which should shift nothing, yet its vacuum step lies 0.26 ± 0.05 V from that of the stack with no layer, for an unknown cause. So the zero of these shifts is unsure by about that much, and those from the blank were mostly more negative than the measured ones.", "threshold_shift_of_all_cells_V": {"mean": -0.39, "standard_error": 0.079, "cells": 128, "mean_from_the_stack_with_no_layer": -0.126}, "r2SCAN": {"vacuum_step_hafnia_less_silica_eV": -1.136, "slab_gap_eV": 4.157, "highest_filled_state_shares": {"Si": 0.0, "O": 0.93, "Hf": 0.04, "Ga": 0.02, "Ba": 0.01}, "lowest_empty_state_shares": {"Si": 0.03, "O": 0.55, "Hf": 0.21, "Ga": 0.2, "Ba": 0.01}, "threshold_shift_V": -0.839, "largest_force_left_eV_per_angstrom": 0.044, "dopants": {"Ba": {"effective_coordination_number": 7.53, "oxygen_bond_angstrom": 2.788, "share_of_its_oxygens_on_Si": 0.17, "share_of_its_oxygens_on_Hf": 0.83}, "Ga": {"effective_coordination_number": 3.82, "oxygen_bond_angstrom": 1.85, "share_of_its_oxygens_on_Si": 0.25, "share_of_its_oxygens_on_Hf": 0.65}}, "Si_O_Si_bridges": 43, "oxygens_on_one_Si": 10, "O_O_bonds": 0}, "structure_from_the_learned_potentials": {"cell_angstrom": [10.5, 10.5, 29.0], "elements": "Si Si O O O Si O Si Si O O Si O O Si O O O O O O Si O O Si Si Si Si O O O Si O O O O Si O Si O O O O O Si O O O Si O O Si O Si O O Si O O O Si O Si O O O O O Si O Si O O O O Hf O Hf O Hf O O Hf O Hf Hf O O Hf O O O Hf O Hf O Hf O O O Hf O Hf O Hf Hf O Hf O O O O O O O O O O O O Hf O O O O Hf Hf O O Hf O O O Hf Hf Hf O Hf O O Hf O O O O O O O Ga O Ga Ga Ba O O Ga Ba O Ga O O O Ga", "tags": "0110110001000111101101101011110110011101111111001001001110100000110001002121111122221222211212122111112211122121112121212212121212222122211122111111111111111111111", "positions_angstrom": [[5.265, 9.789, 6.296], [7.626, 5.706, 9.345], [10.48, 9.51, 13.386], [4.364, 3.748, 6.701], [8.635, 5.04, 10.422], [0.649, 6.664, 12.066], [2.082, 4.79, 7.352], [4.171, 7.804, 8.31], [0.012, 1.104, 7.023], [9.54, 7.165, 12.027], [4.382, 6.175, 8.029], [0.307, 8.926, 6.032], [2.952, 1.602, 7.506], [0.824, 1.076, 14.957], [8.259, 7.746, 11.105], [6.197, 5.245, 12.786], [5.756, 8.548, 14.488], [5.263, 8.869, 7.674], [10.239, 2.96, 11.047], [9.186, 4.292, 12.948], [6.665, 4.502, 8.822], [3.349, 7.889, 11.333], [1.829, 2.942, 9.222], [0.81, 10.486, 6.135], [2.47, 3.767, 14.108], [8.231, 9.89, 6.269], [0.446, 0.524, 13.469], [6.827, 9.354, 13.546], [0.707, 5.344, 11.172], [3.278, 2.513, 14.85], [0.596, 0.721, 8.521], [5.834, 1.662, 12.32], [0.729, 5.379, 17.674], [3.448, 6.298, 5.66], [4.139, 8.991, 5.37], [7.521, 8.543, 12.29], [3.083, 0.357, 11.627], [1.149, 3.363, 13.295], [2.056, 1.378, 8.839], [1.736, 7.657, 11.417], [9.146, 8.354, 9.879], [1.795, 0.704, 12.551], [7.076, 6.884, 10.372], [4.135, 6.65, 11.965], [10.113, 4.422, 10.4], [3.594, 4.439, 13.152], [1.498, 8.148, 5.241], [10.365, 4.466, 8.828], [10.16, 3.071, 12.675], [6.758, 9.815, 5.61], [2.825, 8.132, 7.451], [5.818, 3.407, 9.829], [8.307, 6.558, 8.121], [2.994, 7.885, 5.844], [3.918, 8.076, 9.842], [2.723, 0.531, 10.046], [4.729, 5.143, 12.172], [8.932, 0.849, 6.66], [6.0, 2.618, 13.594], [9.318, 9.075, 5.342], [3.603, 5.219, 6.921], [0.397, 2.699, 6.913], [4.455, 2.186, 7.308], [5.073, 0.924, 6.471], [4.792, 4.337, 10.717], [7.626, 6.208, 17.304], [5.297, 2.321, 8.707], [10.45, 8.149, 7.45], [1.056, 3.74, 8.022], [3.589, 9.353, 11.999], [9.045, 8.014, 8.28], [8.076, 9.159, 7.702], [2.108, 5.777, 23.7], [0.571, 2.377, 18.5], [9.104, 5.777, 23.696], [7.088, 7.731, 16.064], [10.252, 7.656, 15.91], [1.706, 9.115, 18.148], [8.05, 9.346, 14.686], [7.632, 8.614, 19.307], [9.097, 2.968, 23.756], [2.102, 0.526, 23.706], [0.355, 1.818, 23.334], [0.358, 0.565, 21.75], [1.363, 6.485, 15.887], [9.11, 9.656, 22.236], [9.108, 0.528, 23.707], [0.354, 3.291, 21.947], [3.856, 7.067, 23.332], [2.072, 9.598, 16.127], [6.349, 7.191, 19.592], [5.605, 8.217, 23.759], [7.443, 5.49, 19.491], [5.601, 0.526, 23.692], [9.545, 7.916, 14.118], [7.363, 0.56, 21.749], [2.106, 4.404, 22.228], [8.956, 7.086, 19.445], [1.888, 4.63, 19.986], [3.343, 2.198, 18.593], [5.194, 3.3, 18.425], [3.798, 9.608, 18.078], [9.101, 4.402, 22.23], [7.342, 5.813, 21.75], [0.186, 6.049, 19.614], [3.972, 0.493, 19.516], [5.921, 9.907, 20.006], [5.598, 4.406, 22.232], [2.108, 2.969, 23.756], [9.173, 4.617, 20.138], [2.106, 8.219, 23.758], [7.14, 3.884, 18.184], [2.049, 10.312, 19.924], [5.667, 2.158, 16.8], [7.36, 8.537, 21.947], [8.53, 1.522, 19.053], [5.601, 5.775, 23.71], [9.025, 9.792, 20.216], [3.844, 0.558, 21.744], [3.796, 4.705, 17.652], [5.606, 9.648, 22.229], [5.598, 2.967, 23.756], [1.296, 7.664, 19.486], [3.857, 8.533, 21.939], [0.047, 10.186, 18.008], [3.85, 1.817, 23.326], [1.909, 3.759, 18.236], [3.853, 3.281, 21.931], [5.616, 4.603, 20.053], [7.355, 7.066, 23.334], [0.358, 8.537, 21.937], [0.36, 5.814, 21.745], [7.348, 3.287, 21.937], [10.384, 0.84, 19.566], [0.358, 7.07, 23.328], [2.107, 9.655, 22.23], [3.86, 5.81, 21.748], [3.922, 8.73, 15.899], [5.221, 7.3, 16.744], [5.551, 4.62, 15.576], [7.351, 1.82, 23.328], [9.111, 8.217, 23.759], [2.06, 4.611, 15.438], [5.532, 1.885, 19.807], [4.214, 0.04, 15.078], [4.271, 1.387, 11.965], [6.486, 2.41, 10.988], [8.082, 3.682, 15.241], [7.105, 1.021, 19.983], [0.735, 6.624, 13.695], [2.578, 0.733, 15.286], [4.24, 5.774, 16.104], [8.72, 1.202, 16.349], [9.728, 1.556, 13.105], [3.272, 6.943, 14.974], [5.158, 2.73, 15.177], [3.932, 6.8, 19.43], [7.996, 6.577, 14.546], [7.648, 4.79, 13.775], [7.516, 9.131, 17.411], [6.478, 0.243, 12.816], [2.502, 7.424, 17.221], [7.276, 4.598, 16.515]]}, "structure_after_r2SCAN": {"cell_angstrom": [10.5, 10.5, 29.0], "elements": "Si Si O O O Si O Si Si O O Si O O Si O O O O O O Si O O Si Si Si Si O O O Si O O O O Si O Si O O O O O Si O O O Si O O Si O Si O O Si O O O Si O Si O O O O O Si O Si O O O O Hf O Hf O Hf O O Hf O Hf Hf O O Hf O O O Hf O Hf O Hf O O O Hf O Hf O Hf Hf O Hf O O O O O O O O O O O O Hf O O O O Hf Hf O O Hf O O O Hf Hf Hf O Hf O O Hf O O O O O O O Ga O Ga Ga Ba O O Ga Ba O Ga O O O Ga", "tags": "0110110001000111101101101011110110011101111111001001001110100000110001002121111122221222211212122111112211122121112121212212121212222122211122111111111111111111111", "positions_angstrom": [[5.265, 9.789, 6.296], [7.63, 5.705, 9.344], [10.503, 9.612, 13.326], [4.364, 3.748, 6.701], [8.64, 5.046, 10.42], [0.686, 6.714, 12.03], [2.082, 4.79, 7.352], [4.171, 7.804, 8.31], [0.012, 1.104, 7.023], [9.578, 7.208, 11.984], [4.382, 6.175, 8.029], [0.307, 8.926, 6.032], [2.952, 1.602, 7.506], [0.879, 1.19, 14.908], [8.281, 7.764, 11.076], [6.264, 5.255, 12.712], [5.778, 8.644, 14.412], [5.263, 8.869, 7.674], [10.292, 3.012, 11.063], [9.267, 4.402, 12.936], [6.665, 4.502, 8.822], [3.396, 7.938, 11.332], [1.831, 2.94, 9.219], [0.81, 10.486, 6.135], [2.517, 3.895, 14.112], [8.231, 9.89, 6.269], [0.488, 0.618, 13.438], [6.856, 9.426, 13.471], [0.737, 5.408, 11.117], [3.318, 2.654, 14.87], [0.596, 0.721, 8.521], [5.856, 1.718, 12.297], [0.754, 5.645, 17.591], [3.448, 6.298, 5.66], [4.139, 8.991, 5.37], [7.56, 8.586, 12.245], [3.119, 0.405, 11.607], [1.215, 3.462, 13.284], [2.056, 1.378, 8.839], [1.787, 7.701, 11.398], [9.168, 8.374, 9.862], [1.83, 0.779, 12.511], [7.092, 6.898, 10.359], [4.214, 6.714, 11.948], [10.131, 4.458, 10.4], [3.646, 4.534, 13.143], [1.498, 8.148, 5.241], [10.365, 4.466, 8.828], [10.222, 3.162, 12.687], [6.758, 9.815, 5.61], [2.825, 8.132, 7.451], [5.816, 3.424, 9.82], [8.307, 6.558, 8.121], [2.994, 7.885, 5.844], [3.942, 8.112, 9.833], [2.751, 0.536, 10.027], [4.779, 5.196, 12.142], [8.932, 0.849, 6.66], [6.032, 2.642, 13.591], [9.318, 9.075, 5.342], [3.603, 5.219, 6.921], [0.397, 2.699, 6.913], [4.455, 2.186, 7.308], [5.073, 0.924, 6.471], [4.789, 4.366, 10.698], [7.706, 6.369, 17.217], [5.297, 2.321, 8.707], [10.45, 8.149, 7.45], [1.056, 3.74, 8.022], [3.629, 9.405, 11.993], [9.045, 8.014, 8.28], [8.076, 9.159, 7.702], [2.143, 6.137, 23.592], [0.6, 2.678, 18.419], [9.139, 6.137, 23.588], [7.145, 7.886, 16.012], [10.292, 7.826, 15.831], [1.763, 9.378, 18.039], [8.075, 9.438, 14.606], [7.668, 8.926, 19.224], [9.132, 3.328, 23.648], [2.138, 0.887, 23.598], [0.39, 2.179, 23.226], [0.394, 0.925, 21.642], [1.414, 6.67, 15.831], [9.146, 10.016, 22.128], [9.144, 0.888, 23.599], [0.389, 3.651, 21.839], [3.891, 7.427, 23.224], [2.132, 9.736, 15.99], [6.394, 7.499, 19.456], [5.641, 8.577, 23.651], [7.48, 5.793, 19.383], [5.636, 0.886, 23.584], [9.576, 8.013, 14.044], [7.399, 0.92, 21.641], [2.142, 4.764, 22.12], [8.995, 7.402, 19.321], [1.924, 4.938, 19.887], [3.367, 2.476, 18.51], [5.223, 3.58, 18.374], [3.836, 9.867, 17.98], [9.136, 4.762, 22.122], [7.377, 6.173, 21.642], [0.219, 6.352, 19.509], [4.012, 0.782, 19.406], [5.964, 10.234, 19.89], [5.634, 4.767, 22.124], [2.143, 3.329, 23.648], [9.21, 4.94, 20.035], [2.141, 8.579, 23.65], [7.174, 4.111, 18.159], [2.083, 10.616, 19.813], [5.714, 2.321, 16.826], [7.396, 8.897, 21.839], [8.57, 1.771, 18.889], [5.636, 6.135, 23.602], [9.076, 10.113, 20.112], [3.879, 0.918, 21.636], [3.838, 4.97, 17.587], [5.642, 10.008, 22.121], [5.634, 3.327, 23.648], [1.34, 7.96, 19.386], [3.892, 8.894, 21.831], [0.126, 10.485, 17.873], [3.886, 2.178, 23.218], [1.945, 4.037, 18.149], [3.888, 3.641, 21.823], [5.64, 4.932, 19.953], [7.39, 7.426, 23.226], [0.394, 8.897, 21.829], [0.396, 6.174, 21.637], [7.384, 3.647, 21.829], [10.439, 1.117, 19.447], [0.394, 7.431, 23.22], [2.143, 10.015, 22.122], [3.895, 6.17, 21.64], [3.989, 8.882, 15.816], [5.282, 7.463, 16.684], [5.61, 4.734, 15.538], [7.387, 2.181, 23.22], [9.146, 8.577, 23.651], [2.091, 4.758, 15.425], [5.545, 2.202, 19.781], [4.303, 0.21, 15.025], [4.296, 1.449, 11.935], [6.514, 2.46, 10.971], [8.119, 3.784, 15.197], [7.144, 1.366, 19.863], [0.771, 6.7, 13.653], [2.646, 0.881, 15.213], [4.319, 5.938, 16.01], [8.762, 1.294, 16.23], [9.762, 1.658, 13.113], [3.325, 7.08, 14.899], [5.212, 2.816, 15.179], [3.976, 7.087, 19.323], [8.021, 6.684, 14.485], [7.711, 4.897, 13.74], [7.559, 9.335, 17.305], [6.523, 0.293, 12.712], [2.559, 7.65, 17.138], [7.35, 4.733, 16.467]]}, "run_times": ["melt and quench of 2 cells with the learned potential PET-MAD, 64 runs (163 atoms): 2,168 to 7,586 s each on 4 vCPUs (AMD EPYC, Intel Xeon).", "r²SCAN relaxation, 128 runs (163 atoms): 116 to 710 s each on 16 vCPUs (AMD EPYC, Intel Xeon).", "HSE06 single point, 4 runs (163 atoms): 454 to 679 s each on 16 vCPUs (AMD EPYC)."]}